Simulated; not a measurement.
{"formula": "BeS", "space_group": "R3m", "property": "spin–orbit splittings at the band edges", "method": {"name": "r²SCAN with spin–orbit coupling", "program": "dft", "known_error": "In our tests on 11 semiconductors with no atom heavier than tellurium, r²SCAN's split-off energies were typically 5% under the measured ones (in Carrier and Wei, arXiv:cond-mat/0403409), while its gaps are usually too narrow, and its spin splittings have had only one test against measurement (Sakano et al., arXiv:1205.3005)."}, "notes": ["The bands, and so the gap, were made self-consistent with spin–orbit coupling, with no atom moved.", "Coordinates of k are in the reciprocal axes of the conventional cell.", "The remaining notes are on the crystal's structure and ground state.", "The gap in r²SCAN is typically 20 to 30% too narrow, by our tests."], "values": {"r²SCAN_gap_without_the_coupling_eV": 3.6, "r²SCAN_gap_with_the_coupling_eV": 3.57, "valence_top_at": "Γ", "conduction_bottom_at": "zone-boundary point k = (0, 0.5, 1)", "valence_spin_splitting_meV": 0, "valence_spin_splitting_coefficient_α_eV_Å": "under 0.05", "conduction_spin_splitting_meV": 0, "conduction_spin_splitting_coefficient_α_eV_Å": "under 0.05"}, "measured": ["Measured on BeS (F-43m): band gap 5.5 eV."], "structure": {"cell": {"a": 3.442, "c": 168.76}, "sites": [["Be", "3a", 0, 0, 0], ["Be", "3a", 0, 0, 0.0334], ["Be", "3a", 0, 0, 0.0668], ["Be", "3a", 0, 0, 0.1168], ["Be", "3a", 0, 0, 0.1668], ["Be", "3a", 0, 0, 0.2167], ["Be", "3a", 0, 0, 0.2667], ["Be", "3a", 0, 0, 0.3167], ["Be", "3a", 0, 0, 0.3834], ["Be", "3a", 0, 0, 0.4335], ["Be", "3a", 0, 0, 0.4834], ["Be", "3a", 0, 0, 0.5334], ["Be", "3a", 0, 0, 0.5834], ["Be", "3a", 0, 0, 0.6334], ["Be", "3a", 0, 0, 0.6834], ["Be", "3a", 0, 0, 0.7501], ["Be", "3a", 0, 0, 0.8001], ["Be", "3a", 0, 0, 0.8501], ["Be", "3a", 0, 0, 0.9001], ["Be", "3a", 0, 0, 0.95], ["S", "3a", 0, 0, 0.0125], ["S", "3a", 0, 0, 0.0459], ["S", "3a", 0, 0, 0.0793], ["S", "3a", 0, 0, 0.1293], ["S", "3a", 0, 0, 0.1793], ["S", "3a", 0, 0, 0.2292], ["S", "3a", 0, 0, 0.2792], ["S", "3a", 0, 0, 0.3292], ["S", "3a", 0, 0, 0.396], ["S", "3a", 0, 0, 0.446], ["S", "3a", 0, 0, 0.4959], ["S", "3a", 0, 0, 0.5459], ["S", "3a", 0, 0, 0.5959], ["S", "3a", 0, 0, 0.6458], ["S", "3a", 0, 0, 0.6959], ["S", "3a", 0, 0, 0.7626], ["S", "3a", 0, 0, 0.8126], ["S", "3a", 0, 0, 0.8626], ["S", "3a", 0, 0, 0.9126], ["S", "3a", 0, 0, 0.9625]], "relaxed_in": "r²SCAN", "starting_structure": "a guess, made by putting other elements into another crystal's structure, and relaxing or resizing it with learned potentials"}, "ground_state": {"method": "r²SCAN", "program": "dft", "energy_above_hull_meV_per_atom": 0, "magnetic_order": "none"}, "notes_on_the_results": {"notes": ["Without the coupling, neither edge is a threefold level that lies clear of the other bands, so no split-off energy is given.", "Spins at the valence edge: the band's two branches lie within 1 meV of each other. Near Γ they have no splitting that is linear in k, or one with a coefficient under 0.05 eV Å.", "Spins at the conduction edge: the band's two branches lie within 1 meV of each other. Near the zone-boundary point k = (0, 0.5, 1) they have no splitting that is linear in k, or one with a coefficient under 0.05 eV Å."]}, "run_times": {"this_property": ["r²SCAN+SOC single point with band energies (40 atoms, 49 k-points, with a search for the band edges): 11 min on 16 vCPUs (AMD EPYC)."]}}